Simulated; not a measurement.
{"material": "Pd on Ga₂AsSb(001)", "family": "semiconductors under one contact", "design": {"semiconductor": "Ga2AsSb", "face": "(001)", "contact": "Pd"}, "name": "Pd on Ga₂AsSb(001)", "semiconductor": "Ga2AsSb", "semiconductor_face": "(001)", "contact": "Pd", "contact_structure": "fcc", "contact_space_group": "Fm-3m", "spin": "none, so any magnetic order is left out", "terminating_element": null, "segregated_element": null, "method": "Periodic cells of alternating semiconductor and contact, each with two interfaces and its own orientation of the contact, which takes the strain. The learned potential PET-MAD chose each cell's endings and arrangement. Our DFT code then relaxed all but the semiconductor's middle in r²SCAN (PAW, 480 eV). A barrier joins r²SCAN's Fermi level to the bulk's HSE06 band edges through the electrostatic potential in that middle, with spin–orbit coupling in the valence edge. It and the interface energy are means of the cell's two interfaces. The interface energy is against the bulk semiconductor and the strained contact, whose strain energy is the learned potential's, at the chemical potentials given, which are in the middle of any range that is left free, and against the pure element for any added atoms. That with no reservoir has each cell at the potentials that favour it least, of those that the two crystals allow with the difference between the two mixed elements held as given. A relaxation has settled once its forces are under 0.12 eV/Å and the next step promises under 0.03 eV, or once they are under 0.35 eV/Å and two steps have gained under 0.03 eV.", "check_against_measurements": {"summary": "The calculated electron barriers were compared with 84 published values, for cleanly laid metals and a few silicides on 16 semiconductors, and their difference between two semiconductors under one contact was 0.42 eV off (root mean square), or 0.38 eV without two partly finished cases. Diamond, SiC, GaN and ZnO were then set aside, as their barriers had been 0.6 to 1.2 eV off in separate checks of changing the contact, and on the other eleven it was 0.30 eV off, against 0.58 eV for predicting none, with barriers that were 0.16 eV too low on average, and nearly 0.4 eV on ZnS, ZnTe and CdTe. The difference between two contacts on one III–V crystal was worse than predicting none, and so was that between two nitrides or other such compounds on Si or Ge. On Ge, counting a later comparison, six of the seven contacts that were calculated under 0.35 eV measure 0.49 to 0.60. The ordered alloys, InAs, GaSb, AlSb, AlP, BP, BAs, BeTe, CdSe, the polar faces of CdS, compound contacts on any of these but Si and Ge, hole barriers, interface energies and the effect of changing the face are unchecked.", "properties": {"electron barrier": {"bar": "missed, with an error in a change of 0.42 eV, against a bar of 0.40 and 1.50 for predicting no change, once two partly finished cases are counted", "least_change_taken_as_resolved": "0.45 eV"}}, "failed": {"a barrier's change between two contacts on one III–V crystal": "an error in a change of 0.22 eV, against a bar of 0.40 and 0.17 for predicting no change", "a barrier's change between two nitrides or other such compounds on Si or Ge": "an error in a change of 0.36 eV, against a bar of 0.40 and 0.26 for predicting no change"}}, "notes": ["arsenic's chemical potential is against its layers as r²SCAN relaxed them, which lie much further apart than in grey arsenic", "every interface is clean and at 0 K; the search lets the outer 3 to 4 Å of each crystal mix, which for a reactive metal can take up most or all of the contact, as that may be only 11 Å thick", "the search is short and can miss the lowest arrangement, and the barriers have no image lowering or band bending", "the k-mesh is shifted to leave out the zone's centre, so states at a band's very edge aren't sampled; a negative barrier means that the Fermi level lies in the band, and its size is rough", "VASP supplied the band edges' small steps from the k-mesh to the true extrema, and the spin–orbit shift", "the two mixed elements' chemical potentials differ as the energies of formation of GaAs and GaSb do, or as nearly as the contact allows", "Ga₂AsSb is an ordered crystal, which stands for the alloy with equal parts", "a parent compound's calculated gap is 0.2 to 0.4 eV too narrow, so this crystal's is probably narrower than the real alloy's"], "caution": "Some of these results are doubtful; see the notes after them.", "electron_barrier_eV": 0.22, "hole_barrier_eV": 0.19, "hse06_band_gap_eV": 0.41, "interface_energy_J_per_m2": -2.2, "interface_energy_with_no_reservoir_J_per_m2": -2.04, "values_are": "means over the cells", "cells_without_a_result": 0, "barrier_standard_error_eV": 0.28, "barrier_standard_error_is": "from the difference between a cell's two interfaces", "chemical_potentials_against_the_elements_eV": {"Ga": -0.2, "As": -0.63, "Sb": -0.2, "Pd": 0.0}, "cells": [{"contact_face": "(100)", "contact_strains_percent": [-4.4, -4.4], "area_angstrom2": 69.7, "formula": "As15Ga38Pd69Sb16", "electron_barrier_eV": 0.22, "hole_barrier_eV": 0.19, "interface_energy_J_per_m2": -2.2, "rough_electron_barriers_at_the_semiconductors_upper_and_lower_faces_from_the_field_in_its_middle_eV": [-0.07, 0.5], "depth_of_the_deepest_atom_whose_bonding_differs_from_the_bulks_angstrom": 5.8, "k_mesh": [4, 4, 1], "largest_force_eV_per_angstrom": 0.043, "relaxation_settled": true, "thickest_mixed_layer_angstrom": 6.5, "contact_atoms": 69, "contact_atoms_over_3.6_angstrom_from_the_semiconductors": 17, "structure_from_the_learned_potential": {"lattice_angstrom": [[8.351, 0.0, 0.0], [0.0, 8.351, 0.0], [-4.726, -2.691, 37.87]], "species": ["Ga", "Pd", "Pd", "Pd", "Pd", "Pd", "Pd", "Pd", "Pd", "Pd", "Ga", "Ga", "Sb", "Ga", "Pd", "Pd", "Pd", "Pd", "Pd", "Sb", "Ga", "Pd", "Pd", "Pd", "Pd", "Sb", "Sb", "Pd", "Pd", "Ga", "Ga", "Ga", "Ga", "As", "As", "As", "As", "Ga", "Ga", "Ga", "Ga", "Sb", "Sb", "Sb", "Sb", "Ga", "Ga", "Ga", "Ga", "As", "As", "As", "As", "Ga", "Ga", "Ga", "Ga", "Sb", "Sb", "Sb", "Sb", "Ga", "Ga", "Ga", "Ga", "As", "As", "As", "As", "Ga", "Ga", "Ga", "Ga", "Sb", "Sb", "Sb", "Sb", "Pd", "Pd", "Ga", "As", "Pd", "Ga", "Ga", "Pd", "Ga", "Pd", "Pd", "Pd", "Pd", "Pd", "Pd", "As", "Ga", "Pd", "Ga", "Pd", "Ga", "Pd", "Pd", "Pd", "Pd", "Pd", "Pd", "Pd", "Ga", "Ga", "As", "Pd", "Pd", "Pd", "Pd", "Pd", "Pd", "Pd", "Pd", "Pd", "Pd", "Pd", "Pd", "Pd", "Pd", "Pd", "Pd", "Pd", "Pd", "Pd", "Pd", "Pd", "Pd", "Pd", "Pd", "Pd", "Pd", "Pd", "Pd", "Pd", "Pd"], "cartesian_positions_angstrom": [[8.671, 5.242, -15.622], [3.713, 3.662, -15.15], [1.924, 8.666, -15.187], [4.45, 1.084, -15.154], [5.264, 6.881, -15.222], [6.971, 1.835, -15.128], [7.846, 7.535, -15.109], [6.389, 4.461, -15.024], [1.106, 2.95, -14.992], [2.607, 6.055, -15.008], [3.687, 7.772, -13.475], [8.59, 1.07, -13.488], [5.146, 2.735, -13.194], [7.311, 5.94, -13.194], [1.222, 7.26, -12.764], [6.28, 8.27, -12.894], [2.657, 1.641, -12.724], [7.669, 3.266, -12.611], [4.798, 5.506, -12.869], [2.052, 4.405, -12.934], [6.263, 1.275, -10.789], [4.273, 7.874, -10.957], [8.591, 5.295, -11.005], [0.482, 1.192, -10.928], [3.949, 2.315, -10.333], [5.907, 5.761, -10.459], [1.779, 7.315, -10.186], [3.266, 5.04, -10.549], [7.369, 3.165, -9.55], [1.511, 3.326, -9.805], [4.116, 0.55, -8.624], [4.263, 3.853, -8.441], [8.227, 0.83, -8.54], [6.205, 8.351, -7.303], [6.42, 4.051, -7.35], [2.019, 0.134, -7.243], [2.091, 4.184, -7.347], [6.281, 6.191, -5.979], [6.258, 2.067, -5.889], [2.072, 6.291, -5.957], [2.091, 2.213, -5.868], [8.351, 6.264, -4.326], [0.0, 2.088, -4.326], [4.176, 6.264, -4.326], [4.176, 2.088, -4.326], [0.0, 0.0, -2.748], [0.0, 4.176, -2.748], [4.176, 0.0, -2.748], [4.176, 4.176, -2.748], [6.264, 8.351, -1.374], [6.264, 4.176, -1.374], [2.088, 0.0, -1.374], [2.088, 4.176, -1.374], [6.264, 6.264, 0.0], [6.264, 2.088, 0.0], [2.088, 6.264, 0.0], [2.088, 2.088, 0.0], [8.351, 6.264, 1.579], [0.0, 2.088, 1.579], [4.176, 6.264, 1.579], [4.176, 2.088, 1.579], [0.0, 0.0, 3.158], [0.0, 4.176, 3.158], [4.176, 0.0, 3.158], [4.176, 4.176, 3.158], [6.264, 8.351, 4.531], [6.264, 4.176, 4.531], [2.088, 0.0, 4.531], [2.088, 4.176, 4.531], [6.316, 6.245, 5.85], [6.196, 2.093, 5.973], [2.097, 6.255, 5.948], [1.908, 2.098, 5.88], [3.973, 2.602, 7.45], [0.054, 2.781, 7.721], [4.455, 5.498, 7.614], [8.258, 5.763, 7.643], [2.45, 6.945, 8.308], [6.188, 1.635, 8.595], [4.588, 8.138, 9.144], [1.695, 0.515, 9.632], [6.216, 6.041, 9.61], [1.676, 3.894, 9.623], [7.432, 8.266, 9.94], [3.561, 2.237, 10.059], [5.856, 3.614, 10.366], [0.627, 6.162, 10.228], [3.657, 5.206, 10.369], [3.398, 7.822, 11.318], [5.89, 1.222, 11.482], [0.638, 0.187, 11.911], [7.385, 4.897, 12.106], [7.952, 2.448, 12.176], [5.566, 6.722, 12.084], [1.738, 3.697, 12.049], [1.696, 6.174, 12.448], [4.542, 3.708, 12.511], [3.168, 1.531, 12.569], [5.0, 0.21, 13.963], [-0.252, 6.819, 14.066], [2.388, 7.773, 14.179], [6.628, 3.053, 14.156], [1.198, 1.94, 14.155], [2.94, 5.037, 14.306], [5.586, 5.739, 14.303], [0.481, 4.384, 14.584], [3.984, 2.656, 14.755], [7.286, 0.729, 14.84], [3.906, 6.767, 16.326], [1.41, 5.934, 16.395], [7.268, 5.043, 16.404], [4.772, 4.258, 16.457], [3.098, 0.916, 16.353], [0.632, 8.396, 16.398], [6.406, 7.499, 16.427], [2.22, 3.412, 16.433], [-0.248, 2.55, 16.473], [5.602, 1.699, 16.449], [2.255, 7.57, 18.496], [-0.245, 6.731, 18.522], [5.594, 5.917, 18.528], [3.083, 5.091, 18.496], [1.421, 1.715, 18.505], [7.273, 0.864, 18.54], [4.746, 8.394, 18.5], [0.572, 4.243, 18.521], [6.432, 3.398, 18.522], [3.921, 2.559, 18.501], [0.59, 8.415, 20.624], [6.415, 7.585, 20.643], [3.912, 6.742, 20.635], [1.421, 5.902, 20.631], [-0.25, 2.562, 20.623], [5.62, 1.72, 20.575], [3.086, 0.857, 20.589], [7.254, 5.065, 20.621], [4.764, 4.256, 20.575], [2.233, 3.392, 20.545]]}, "structure_relaxed_in_r2scan": {"lattice_angstrom": [[8.351, 0.0, 0.0], [0.0, 8.351, 0.0], [-4.745, -2.698, 37.97]], "species": ["Ga", "Pd", "Pd", "Pd", "Pd", "Pd", "Pd", "Pd", "Pd", "Pd", "Ga", "Ga", "Sb", "Ga", "Pd", "Pd", "Pd", "Pd", "Pd", "Sb", "Ga", "Pd", "Pd", "Pd", "Pd", "Sb", "Sb", "Pd", "Pd", "Ga", "Ga", "Ga", "Ga", "As", "As", "As", "As", "Ga", "Ga", "Ga", "Ga", "Sb", "Sb", "Sb", "Sb", "Ga", "Ga", "Ga", "Ga", "As", "As", "As", "As", "Ga", "Ga", "Ga", "Ga", "Sb", "Sb", "Sb", "Sb", "Ga", "Ga", "Ga", "Ga", "As", "As", "As", "As", "Ga", "Ga", "Ga", "Ga", "Sb", "Sb", "Sb", "Sb", "Pd", "Pd", "Ga", "As", "Pd", "Ga", "Ga", "Pd", "Ga", "Pd", "Pd", "Pd", "Pd", "Pd", "Pd", "As", "Ga", "Pd", "Ga", "Pd", "Ga", "Pd", "Pd", "Pd", "Pd", "Pd", "Pd", "Pd", "Ga", "Ga", "As", "Pd", "Pd", "Pd", "Pd", "Pd", "Pd", "Pd", "Pd", "Pd", "Pd", "Pd", "Pd", "Pd", "Pd", "Pd", "Pd", "Pd", "Pd", "Pd", "Pd", "Pd", "Pd", "Pd", "Pd", "Pd", "Pd", "Pd", "Pd", "Pd", "Pd"], "cartesian_positions_angstrom": [[8.692, 5.27, -15.694], [3.721, 3.691, -15.254], [1.923, 8.687, -15.23], [4.45, 1.081, -15.226], [5.27, 6.887, -15.26], [6.992, 1.857, -15.198], [7.849, 7.552, -15.156], [6.419, 4.49, -15.044], [1.114, 2.993, -15.002], [2.644, 6.086, -15.083], [3.698, 7.779, -13.49], [8.587, 1.094, -13.531], [5.083, 2.73, -13.314], [7.336, 6.0, -13.238], [1.236, 7.281, -12.814], [6.26, 8.342, -12.969], [2.633, 1.647, -12.777], [7.534, 3.196, -12.584], [4.863, 5.54, -12.892], [2.095, 4.47, -13.027], [6.256, 1.309, -10.84], [4.364, 7.781, -10.947], [8.653, 5.245, -11.111], [0.473, 1.178, -10.934], [3.912, 2.222, -10.346], [5.971, 5.503, -10.426], [1.803, 7.28, -10.247], [3.318, 4.969, -10.596], [7.376, 3.164, -9.568], [1.528, 3.275, -9.833], [4.089, 0.473, -8.629], [4.212, 3.824, -8.441], [8.281, 0.805, -8.529], [6.216, 8.329, -7.312], [6.38, 4.027, -7.349], [2.021, 0.166, -7.188], [2.031, 4.205, -7.345], [6.278, 6.17, -5.974], [6.255, 2.04, -5.89], [2.07, 6.303, -5.94], [2.095, 2.247, -5.851], [8.351, 6.264, -4.326], [0.0, 2.088, -4.326], [4.176, 6.264, -4.326], [4.176, 2.088, -4.326], [0.0, 0.0, -2.748], [0.0, 4.176, -2.748], [4.176, 0.0, -2.748], [4.176, 4.176, -2.748], [6.264, 8.351, -1.374], [6.264, 4.176, -1.374], [2.088, 0.0, -1.374], [2.088, 4.176, -1.374], [6.264, 6.264, 0.0], [6.264, 2.088, 0.0], [2.088, 6.264, 0.0], [2.088, 2.088, 0.0], [8.351, 6.264, 1.579], [0.0, 2.088, 1.579], [4.176, 6.264, 1.579], [4.176, 2.088, 1.579], [0.0, 0.0, 3.158], [0.0, 4.176, 3.158], [4.176, 0.0, 3.158], [4.176, 4.176, 3.158], [6.264, 8.351, 4.531], [6.264, 4.176, 4.531], [2.088, 0.0, 4.531], [2.088, 4.176, 4.531], [6.3, 6.254, 5.857], [6.211, 2.076, 5.978], [2.106, 6.27, 5.978], [1.951, 2.089, 5.873], [4.006, 2.632, 7.46], [0.086, 2.744, 7.696], [4.436, 5.495, 7.57], [8.273, 5.715, 7.608], [2.484, 6.957, 8.352], [6.216, 1.645, 8.6], [4.576, 8.166, 9.139], [1.706, 0.575, 9.531], [6.151, 6.091, 9.614], [1.686, 3.87, 9.61], [7.482, 8.252, 9.878], [3.597, 2.244, 10.1], [5.81, 3.62, 10.321], [0.578, 6.13, 10.189], [3.643, 5.18, 10.4], [3.381, 7.805, 11.303], [5.861, 1.065, 11.474], [0.61, 0.188, 11.88], [7.302, 4.896, 12.079], [7.838, 2.452, 12.178], [5.644, 6.849, 12.084], [1.666, 3.689, 12.034], [1.672, 6.172, 12.408], [4.536, 3.651, 12.516], [3.114, 1.515, 12.556], [4.961, 0.228, 14.015], [-0.283, 6.842, 14.038], [2.368, 7.77, 14.138], [6.619, 3.13, 14.216], [1.171, 1.932, 14.158], [2.927, 5.032, 14.269], [5.54, 5.778, 14.247], [0.503, 4.398, 14.597], [3.951, 2.658, 14.772], [7.258, 0.766, 14.859], [3.883, 6.763, 16.314], [1.401, 5.954, 16.388], [7.255, 5.071, 16.374], [4.766, 4.287, 16.432], [3.08, 0.902, 16.353], [0.617, 8.402, 16.39], [6.379, 7.504, 16.415], [2.225, 3.425, 16.443], [-0.249, 2.579, 16.501], [5.576, 1.721, 16.474], [2.236, 7.571, 18.525], [-0.265, 6.748, 18.529], [5.582, 5.932, 18.537], [3.083, 5.102, 18.508], [1.418, 1.717, 18.523], [7.255, 0.88, 18.549], [4.727, 8.4, 18.518], [0.578, 4.264, 18.537], [6.427, 3.424, 18.533], [3.919, 2.573, 18.522], [0.585, 8.426, 20.649], [6.401, 7.593, 20.682], [3.899, 6.755, 20.674], [1.412, 5.904, 20.675], [-0.251, 2.577, 20.651], [5.619, 1.738, 20.6], [3.086, 0.864, 20.638], [7.247, 5.075, 20.648], [4.754, 4.281, 20.612], [2.222, 3.402, 20.583]]}}], "notes_on_the_results": {"notes": ["at electron barriers under 0.19 eV the Fermi level is inside r²SCAN's own conduction band, whose electrons may hold the barrier up", "at hole barriers under −0.03 eV the Fermi level is inside r²SCAN's own valence band, whose holes may hold the barrier up", "in its cell the two crystals have mixed, so the interface isn't abrupt: the barrier there is that of the mixed layer found, and not of the contact's own crystal and face, and the interface energy includes the heat of that reaction, as far as this thin cell and short search let it go", "the search could add or remove atoms at the chemical potentials given, as if from a reservoir, and the interface energy includes what that gained; had the two crystals been their only source, with pure elements left over or the alloy's proportions shifted, the same cells would give −2.04 J/m², or less if those elements reacted in turn", "along (001) this ordered alloy is a stack of pure planes, and the search tried only three of each face's four endings, so which parent compound's layer meets the contact, and a surplus of up to a plane, may come from that limit or from only a slight preference"]}, "run_times": ["structure search with the learned potential PET-MAD, 4 runs (126 to 138 atoms): 734 to 789 s each on 16 vCPUs (AMD EPYC).", "r²SCAN relaxation in our DFT code (138 atoms): 374 s on 16 vCPUs (Intel Xeon).", "r²SCAN single point in our DFT code (138 atoms): 927 s on 16 vCPUs (AMD EPYC)."]}